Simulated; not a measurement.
{"formula": "YPdSb", "space_group": "F-43m", "property": "point defect", "of": {"defect": "Pd vacancy"}, "method": {"name": "r²SCAN supercell at one k-point, searched from several starting structures in PBEsol, corrected for its size, and set against HSE06's band edges", "program": "VASP 6.6.1, with our DFT code for the band edges and the permittivity, and pydefect 0.10.1 for the correction"}, "notes": ["Charges from +2 to −2 were calculated, in a supercell of 48 atoms whose images lie 11.4 Å apart. There, at one mean-value k-point, away from Γ, VASP relaxed ten defect structures with PBEsol, and then, with r²SCAN, the best at each charge that the defect held. A relaxation stops, often at its first step in the second functional, once it is predicted to gain under 4 meV more in the first or 8 meV in the second, and that gain is counted. One that runs out of steps may have up to 50 meV left. The size correction (after Kumagai and Oba) uses a static permittivity of 18.0."], "caution": "The crystal's structure or ground state is in some doubt; see the notes after the results.", "structure": {"cell": {"a": 6.575}, "sites": [["Y", "4a", 0, 0, 0], ["Pd", "4c", 0.25, 0.25, 0.25], ["Sb", "4b", 0.5, 0.5, 0.5]], "relaxed_in": "r²SCAN", "starting_structure": "a calculated one from the Materials Project"}, "values": {"host_band_gap_eV": 0.43, "stable_charges": [0], "transition_levels": [], "formation_energy_with_fermi_level_at_valence_band_top_eV": {"0": 0.37}, "formation_energy_with_fermi_level_in_mid_gap_eV": 0.37, "growth_for_these_energies": {"favours_the_defect": "most", "chemical_potentials_from_elements_at_0_K_eV": {"Pd": -0.93}, "in_equilibrium_with": ["solid YSb from the Materials Project"]}, "opposite_growth": {"chemical_potentials_from_elements_at_0_K_eV": {"Pd": -0.32}, "in_equilibrium_with": ["solid Pd₈Sb₃ from the Materials Project", "solid Y₃Pd₁₃Sb₂ from our own calculations"], "adds_to_formation_energy_eV": 0.61}}, "ground_state": {"method": "r²SCAN", "program": "our DFT code", "energy_above_hull_meV_per_atom": 0, "magnetic_order": "none"}, "notes_on_the_results": {"notes": ["Aligned by the mean electrostatic potential, HSE06's valence-band top lies 0.12 eV below r²SCAN's, and its conduction-band bottom 0.01 eV above r²SCAN's, whose gap is 0.30 eV with the supercell's settings. These values leave out spin–orbit coupling, which narrows the ground state's gap by 0.08 eV. Unless it is said below, a deep level stays put while those edges move, so its depth changes by that edge's shift.", "The defect is neutral at every Fermi level, with no level in the gap.", "At a charge of 0, its 4 nearest Y (at first 2.85 Å away) move about 0.15 Å inwards, and its 4 nearest Sb (at first 2.85 Å away) move about 0.05 Å outwards.", "The remaining notes are on the crystal's structure and ground state.", "Without spin–orbit coupling, a narrow gap in r²SCAN of a compound of Sb, Te, Hg or Tl can be too wide as well as too narrow."], "on_the_method": {"known_error": "This sort of defect wasn't checked systematically, but donors' levels deeper than 0.1 eV were 0.4 eV from measured ones on average, and anion vacancies' 0.6 eV; formation energies were 0.5 eV off for Schottky and Frenkel pairs, nearly all in halides, and a like calculation of neutral oxygen vacancies was 0.8 eV off."}}, "run_times": {"this_property": ["Our DFT code, r²SCAN single point (3 atoms, 5×5×5 k-mesh): 2 s on 4 vCPUs (AMD EPYC 9R45).", "Our DFT code, HSE06 single point with band energies (3 atoms, 6×6×6 k-mesh, bands at 1 k-point): 12 s on 16 vCPUs (AMD EPYC).", "Our DFT code, r²SCAN single point with band energies (3 atoms, 7×7×7 k-mesh, bands at 4 k-points): 3 s on 4 vCPUs (AMD EPYC).", "Our DFT code, r²SCAN DFPT Γ-point phonons, permittivity and Born charges with their ground state (3 atoms, 7×7×7 k-mesh, further k-points of its own for the field's response): 26 s on 4 vCPUs (AMD EPYC).", "pydefect, finite-size charge corrections, 8 runs: 2 s each on 4 vCPUs (Intel Xeon), summing to 16 s.", "Its runs, timed or not, include those on the perfect crystal, and any on an element, but not those behind its hull of competing phases."]}}